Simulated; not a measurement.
{"formula": "HfZrO4", "space_group": "P-4m2", "property": "point defect", "of": {"defect": "Al on Hf's site"}, "method": {"name": "HSE06 supercell at one k-point, with the atoms held where r²SCAN left them after a search in PBEsol, and corrected for its size", "program": "VASP 6.6.1, with our DFT code for the band gap and the permittivities, and pydefect 0.10.1 for the correction", "known_error": "Only two deep acceptors' levels were checked, which were 0.06 and 0.13 eV deeper than measured."}, "notes": ["Charges from +3 to −1 were calculated, in a supercell of 60 atoms whose images lie 9.6 Å apart. There, at one mean-value k-point, away from Γ, VASP relaxed 13 defect structures with PBEsol, and then, with r²SCAN, the best at each charge that the defect held. A relaxation stops, often at its first step in the second functional, once it is predicted to gain under 4 meV more in the first or 8 meV in the second, and that gain is counted. One that runs out of steps may have up to 50 meV left. The size correction (after Kumagai and Oba) uses a static permittivity of 17 to 104 by axis.", "VASP then ran HSE06 on three of the defect's structures and on the perfect cell, with the atoms held. Those are the states that were stable in r²SCAN or might become so, and the hybrid hasn't tested any other charge. The valence-band top is the perfect cell's highest level, moved by r²SCAN's step from its k-point to the true top, and the gap of 6.0 eV is HSE06's by our DFT code. These values leave out spin–orbit coupling, which hardly changes the ground state's gap.", "This Al has no valence electron left to give once the defect's charge is −1, so at +1 the further holes are on the host's atoms, some of which may have formed a new bond. Only the nearest neighbours are listed, so longer bonds may be left out.", "The remaining notes are on the crystal's structure and ground state.", "The gap in r²SCAN is typically 20 to 30% too narrow, by our tests."], "caution": "Some of these results are doubtful; see the notes after them.", "values": {"host_band_gap_eV": 5.96, "stable_charges": [1, -1], "transition_levels": [{"charges": "+1/-1", "above_valence_band_eV": 1.42, "below_conduction_band_eV": 4.54}]}, "structure": {"cell": {"a": 3.589, "c": 5.215}, "sites": [["Hf", "1a", 0, 0, 0], ["Zr", "1c", 0.5, 0.5, 0.5], ["O", "2g", 0, 0.5, 0.1951], ["O", "2g", 0, 0.5, 0.6979]], "relaxed_in": "r²SCAN", "starting_structure": "an ordered model of a disordered alloy, made by putting other elements into a structure from the Materials Project or the Crystallography Open Database and relaxing it with the learned potential PET-OMat"}, "ground_state": {"method": "r²SCAN", "program": "our DFT code", "energy_above_hull_meV_per_atom": 38, "magnetic_order": "none"}, "notes_on_the_results": {"notes": ["As the Fermi level rises through the gap, the defect's charge goes from +1 to −1. (+1/−1) lies 1.42 eV above the valence-band top and 4.54 eV below the conduction-band bottom. It takes more than one electron at once (negative U), and there the charge 0 lies 0.64 eV higher.", "Counting from the valence-band top, the study from r²SCAN's energies, in the same gap, has (+1/−1) at 1.27 eV.", "At a charge of −1, it has 4 O at 1.84 Å, where Hf had 8 O at 2.06 to 2.39 Å (of which 4 O are now 2.67 Å away). At a charge of +1, it has 6 O at 1.81 to 2.52 Å, where Hf had 8 O at 2.06 to 2.39 Å (of which 2 O are now 2.80 to 2.86 Å away), and lies 0.5 Å off the site, and one O atom has moved 1.2 Å off its site.", "At a charge of +1, HSE06 leaves a force of 1.0 eV/Å, net of any in the perfect cell, on an atom, so that state might gain up to some tenths of an eV by relaxing.", "HSE06 often makes so wide a gap too narrow, by a few tenths of an eV or, in the widest, by over 2 eV, so levels may lie further from one edge or both than is given, and one just inside the true gap may be missed."]}, "run_times": {"this_property": ["Our DFT code, r²SCAN single point (6 atoms, 150 k-points): 4 s on 4 vCPUs (AMD EPYC).", "Our DFT code, HSE06 single point with band energies (6 atoms, 72 k-points, bands at 2 k-points): 11 s on 16 vCPUs (AMD EPYC).", "Our DFT code, r²SCAN single point with band energies (6 atoms, 256 k-points, bands at 4 k-points): 5 s on 4 vCPUs (AMD EPYC).", "Our DFT code, r²SCAN DFPT Γ-point phonons, permittivity and Born charges with their ground state (6 atoms, 150 k-points, further k-points of its own for the field's response): 18 s on 4 vCPUs (AMD EPYC).", "pydefect, finite-size charge corrections, 15 runs: 2 s each on 4 vCPUs (AMD EPYC), summing to 30 s.", "Its runs, timed or not, include those on the perfect crystal, and the semilocal search for the defect's structures."]}}